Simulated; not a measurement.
{"about": "The threshold displacement energy is the least kinetic energy that one atom of a crystal has to be given for a defect to be left behind. It decides which ions and electrons damage the crystal in plasma etching, ion implantation and electron microscopy, and it depends strongly on the direction of the kick.", "case": "Si, bonded to 4 O, in SiO2 (α-quartz structure), kicked in one direction (random direction 6, along [0.5 0.5 −1 −0.51], 36° from pointing at a bonded neighbour)", "series": ["Displacing Si, bonded to 4 O, in SiO2 (α-quartz structure), as the kick's direction (indexed in hexagonal axes) changes", "Displacing an atom A, bonded to 4 X, in crystals AX2 of the α-quartz structure, with the kick's direction fixed (random direction 6, along [0.5 0.5 −1 −0.51], 36° from pointing at a bonded neighbour), as the crystal changes"], "method": "Born–Oppenheimer molecular dynamics in r²SCAN, in VASP (plane waves to 400 eV, the PAW files Si_GW, O_GW_new, the Γ point alone, no spin, and Gaussian smearing of 0.1 eV), in a cell of 180 atoms at the lattice constants of r²SCAN. One atom of the relaxed crystal is given the kick, and our own velocity Verlet integrator moves the atoms on VASP's forces. Friction on the half of the atoms that lie farthest from the kick stands in for the rest of the crystal. A trajectory ends once every atom is back on a site of its own element, though not necessarily its first one, or once the damage has stopped changing. What is left is then relaxed, and counts as damage if an atom is still out of place and the cell lies over 0.5 eV above the perfect one. The kick is raised in strides of 20%, or more while no atom gets far, and the first stride that leaves damage is halved. Where an atom first went over 1.8 bonds and came back, at under two thirds of the threshold, the kicks 9.5% on either side are tried too.", "limits": "The nuclei are classical and start at rest, with no thermal or zero-point motion, which would blur the threshold. The electrons stay in their lowest state without spin, so excited states and doping play no part. The cell as a whole is neutral, though a vacancy and an interstitial in it can take opposite charges. Damage counts as lasting if it's still there at the end, however small the barrier to its healing, so much of it may not survive at room temperature. A stronger kick doesn't always leave more damage, and a narrow window of damage can be missed between the kicks that were tried, or below them.", "tests_of_the_method": "The cell's size, the friction and the rules for ending a trajectory were tested without DFT, on 180 thresholds in eight classical models of Si, diamond, SiC, GaN, CdTe, quartz and MgO, against longer runs in cells of about 4,000 atoms with no friction, and with the damage relaxed in both. Of the thresholds for any damage, 60% were the same and 86% within 20%, but 8% differed by over a factor of 1.5, and those for a vacancy and an interstitial did about as well. In the same models a search in steps of 9.5% found a lower window of damage in a tenth of the cases, a median 30% lower. The PAW files' errors at short range are from two free atoms' energy in r²SCAN, in VASP at 400 eV, less that with all electrons, in PySCF. Of 24 relaxed vacancy–interstitial pairs that were drawn at random (in Al2O3, AlN, GaAs, Ge, MgO, Si3N4, SiC, SiGe, SiO2), and run for 0.5 ps at about 250 K, 24 lasted. ", "lab_check": "In oxides this method missed its check against measurements. It sets r²SCAN's least threshold for a vacancy and an interstitial, over 10 to 16 directions, against one study's least threshold for each atom, as measured by irradiation with electrons: Al in Al2O3, 16.4 against 18 eV (−9%, Radiation Effects 74, 181 (1983)); O in Al2O3, 21.6 against 76 eV (−72%, Radiation Effects 74, 181 (1983)); O in MgO, 19.7 against 49 eV (−60%, J. Chem. Phys. 90, 807 (1989)). Other measurements for O in Al2O3 run from 40 to 90 eV. The median error is 60%, against a pass mark of 25%. Of the 3 pairs whose measured values differ by a factor of 1.5 or more, 3 are in the right order, against a mark of 80%, and the error in their log ratios is 81% of those ratios' size, against a mark of 50%. That is 3 of the 6 atoms that were planned, and the rest were left out for their cost and their little use in chips. Our damage may be among any element and has to last only a picosecond or less, whereas a measurement is put down to one element, and sees only defects that last far longer. The cause of the miss isn't known. These lowest pairs were each run for 0.5 ps at about 280 K and at 890 K. That of O in Al2O3 healed in one of its two runs, but the next lowest, at 23.7 eV, lasted, as did the other two.", "crystal_in_r²SCAN": {"name": "SiO2 (α-quartz structure)", "axes_in_which_directions_are_indexed_Å": {"a": [4.908, 0.0, 0.0], "b": [-2.454, 4.25, 0.0], "c": [0.0, 0.0, 5.402]}, "volume_per_atom_Å³": 12.52, "masses_Da": {"Si": 28.08, "O": 16.0}, "shortest_distance_between_the_supercell's_images_Å": 14.1, "the_struck_atom's_bonds_Å": {"O": [1.62, 1.62, 1.62, 1.62]}, "the_struck_atom's_Bader_charge": 3.23, "mean_Bader_charges": {"Si": 3.23, "O": -1.62}}, "direction": {"name": "random direction 6, along [0.5 0.5 −1 −0.51], 36° from pointing at a bonded neighbour", "unit_vector": [0.469, 0.81, -0.353], "atoms_near_its_line": [{"element": "O", "ahead_Å": 0.27, "aside_Å": 1.59}, {"element": "O", "ahead_Å": 1.34, "aside_Å": 0.92}, {"element": "Si", "ahead_Å": 2.93, "aside_Å": 0.86}, {"element": "O", "ahead_Å": 3.43, "aside_Å": 0.68}]}, "threshold_displacement_energy_in_r²SCAN": {"for_any_lasting_damage": {"eV": 37.4, "between_eV": [35.7, 39.1]}, "for_a_vacancy_and_an_interstitial": {"eV": 41.0, "between_eV": [39.1, 42.8]}, "about": "Each is the middle of the two kicks that it lies between. The second needs an empty site: one that is left over when as many sites as possible are each given an atom of their own, within 0.8 of their shortest bond, or 0.65 for an atom of another element that has a nearer site. In this open network, an atom with up to four neighbours also fills its first site while it keeps half of them, and has no bond to its own element. And a left-over site with up to four neighbours counts as empty only if the changes in all the atoms' coordination numbers, taken without sign and with 2 more for each bond between anions, add up to more than its own number of neighbours. Otherwise the network is taken to have only switched bonds. The second is usually sought up to three times the first, or 153 eV. The first also counts switched bonds and swapped atoms, if they cost over 0.5 eV. Either counts damage among any of the crystal's elements, and not only the struck one."}, "kicks_tried_in_r²SCAN": [{"kick_eV": 11.9, "outcome": "no damage: the crystal healed", "farthest_move_of_the_struck_atom_Å": 0.89, "most_kinetic_energy_of_another_atom_eV": 2.9, "fs": 90, "steps": 34, "drift_in_energy_as_percent_of_the_kick": 1.1}, {"kick_eV": 17.2, "outcome": "no damage: the crystal healed", "farthest_move_of_the_struck_atom_Å": 1.27, "most_kinetic_energy_of_another_atom_eV": 4.3, "fs": 120, "steps": 51, "drift_in_energy_as_percent_of_the_kick": 1.3}, {"kick_eV": 20.6, "outcome": "no damage: the crystal healed", "farthest_move_of_the_struck_atom_Å": 1.65, "most_kinetic_energy_of_another_atom_eV": 5.2, "fs": 138, "steps": 58, "drift_in_energy_as_percent_of_the_kick": 0.9}, {"kick_eV": 24.8, "outcome": "no damage: the crystal healed", "farthest_move_of_the_struck_atom_Å": 2.11, "most_kinetic_energy_of_another_atom_eV": 6.1, "fs": 192, "steps": 76, "drift_in_energy_as_percent_of_the_kick": 1.3}, {"kick_eV": 29.7, "outcome": "no damage: the crystal healed", "farthest_move_of_the_struck_atom_Å": 2.43, "most_kinetic_energy_of_another_atom_eV": 7.3, "fs": 191, "steps": 92, "drift_in_energy_as_percent_of_the_kick": 0.7}, {"kick_eV": 35.7, "outcome": "no damage: the crystal healed", "farthest_move_of_the_struck_atom_Å": 3.07, "most_kinetic_energy_of_another_atom_eV": 8.5, "fs": 245, "steps": 120, "drift_in_energy_as_percent_of_the_kick": 1.2}, {"kick_eV": 39.1, "outcome": "damage with no empty site (atoms between sites or sharing one: 3 O and 2 Si; atoms that are shifted, but keep their neighbours: 9 O)", "farthest_move_of_the_struck_atom_Å": 3.44, "most_kinetic_energy_of_another_atom_eV": 9.1, "stored_energy_eV": 8.24, "fs": 384, "steps": 166, "drift_in_energy_as_percent_of_the_kick": 1.4}, {"kick_eV": 42.8, "outcome": "damage (empty sites: 1 Si; atoms between sites or sharing one: 1 O and 2 Si; atoms that are shifted, but keep their neighbours: 6 O)", "farthest_move_of_the_struck_atom_Å": 4.2, "most_kinetic_energy_of_another_atom_eV": 9.7, "stored_energy_eV": 14.49, "fs": 421, "steps": 168, "drift_in_energy_as_percent_of_the_kick": 0.7}], "course_of_the_weakest_damaging_kick_in_r²SCAN": {"kick_eV": 39.1, "columns": ["fs", "the struck atom's distance from its site, Å", "its kinetic energy, eV", "the cell's potential energy, eV"], "rows": [[3.43, 0.54, 30.26, 8.11], [4.85, 0.73, 23.94, 11.72], [7.2, 1.0, 18.63, 11.19], [10.96, 1.38, 14.77, 14.5], [16.38, 1.86, 10.5, 19.68], [24.28, 2.33, 4.76, 23.3], [37.69, 2.8, 3.1, 25.79], [54.48, 3.31, 0.89, 27.78], [82.16, 3.41, 0.19, 29.38], [123.55, 2.29, 3.3, 24.64], [183.43, 0.85, 0.33, 21.4], [275.5, 0.87, 0.09, 19.65]], "highest_potential_energy": {"eV": 30.09, "as_percent_of_the_kick": 77, "fs": 88.9, "the_struck_atom's_distance_from_its_site_Å": 3.33}, "most_kinetic_energy_of_another_atom": {"element": "O", "eV": 9.11, "fs": 8.1}, "closest_approaches_Å": {"O–O": 1.99, "O–Si": 1.21, "Si–Si": 2.09}, "error_of_the_PAW_files_for_two_free_atoms_that_close_as_percent_of_the_kick": {"O–Si": 0.1}}, "what_it_leaves_in_r²SCAN": {"kick_eV": 39.1, "the_struck_atom_ends": "sharing its own site with an atom of O, 1.0 Å from its start", "empty_sites": [], "atoms_out_of_place": 14, "the_six_that_moved_most": [{"atom": "another O (number 6)", "moved_Å": 3.08, "nearest_site": "O", "from_that_site_Å": 1.14, "neighbours_Å": [["Si", 1.55], ["Si", 1.77]]}, {"atom": "another Si (number 1)", "moved_Å": 2.09, "nearest_site": "O", "from_that_site_Å": 1.46, "neighbours_Å": [["O", 1.55], ["O", 1.59], ["O", 1.6], ["O", 1.9], ["Si", 2.76], ["Si", 2.76]]}, {"atom": "another O (number 93)", "moved_Å": 1.44, "nearest_site": "Si", "from_that_site_Å": 1.27, "shares_that_site_with_number": 0, "neighbours_Å": [["Si", 1.66], ["Si", 1.66]]}, {"atom": "another O (number 23)", "moved_Å": 1.26, "nearest_site": "O", "from_that_site_Å": 1.26, "neighbours_Å": [["Si", 1.6], ["Si", 1.68]], "note": "It keeps the neighbours that it started with."}, {"atom": "another O (number 33)", "moved_Å": 1.16, "nearest_site": "O", "from_that_site_Å": 1.16, "neighbours_Å": [["Si", 1.63], ["Si", 1.63]], "note": "It keeps the neighbours that it started with."}, {"atom": "another O (number 25)", "moved_Å": 1.01, "nearest_site": "O", "from_that_site_Å": 1.01, "neighbours_Å": [["Si", 1.59], ["Si", 1.61]], "note": "It keeps the neighbours that it started with."}], "atoms_that_took_a_like_atom's_site": 0, "stored_energy_eV": 8.24, "stored_as_percent_of_the_kick": 21}, "what_the_weakest_kick_that_empties_a_site_leaves_in_r²SCAN": {"kick_eV": 42.8, "the_struck_atom_ends": "between sites, 3.3 Å from its start", "empty_sites": [{"element": "Si", "from_the_struck_atom's_site_Å": 0.0}], "atoms_out_of_place": 9, "the_six_that_moved_most": [{"atom": "the struck Si (number 0)", "moved_Å": 3.27, "nearest_site": "O", "from_that_site_Å": 1.64, "from_the_nearest_empty_site_or_its_periodic_image_Å": 3.27, "neighbours_Å": [["O", 1.56], ["O", 1.6], ["O", 1.76], ["O", 1.79]]}, {"atom": "another O (number 6)", "moved_Å": 2.94, "nearest_site": "O", "from_that_site_Å": 1.15, "from_the_nearest_empty_site_or_its_periodic_image_Å": 4.31, "neighbours_Å": [["Si", 1.54], ["Si", 1.82]]}, {"atom": "another Si (number 1)", "moved_Å": 1.99, "nearest_site": "O", "from_that_site_Å": 1.42, "from_the_nearest_empty_site_or_its_periodic_image_Å": 4.54, "neighbours_Å": [["O", 1.54], ["O", 1.58], ["O", 1.77], ["O", 1.83], ["Si", 2.77]]}, {"atom": "another O (number 23)", "moved_Å": 1.23, "nearest_site": "O", "from_that_site_Å": 1.23, "from_the_nearest_empty_site_or_its_periodic_image_Å": 5.11, "neighbours_Å": [["Si", 1.6], ["Si", 1.62]], "note": "It keeps the neighbours that it started with."}, {"atom": "another O (number 7)", "moved_Å": 1.17, "nearest_site": "O", "from_that_site_Å": 1.17, "from_the_nearest_empty_site_or_its_periodic_image_Å": 2.07, "neighbours_Å": [["Si", 1.6], ["Si", 1.68]], "note": "It keeps the neighbours that it started with."}, {"atom": "another O (number 25)", "moved_Å": 0.86, "nearest_site": "O", "from_that_site_Å": 0.86, "from_the_nearest_empty_site_or_its_periodic_image_Å": 6.16, "neighbours_Å": [["Si", 1.6], ["Si", 1.64]], "note": "It keeps the neighbours that it started with."}], "atoms_that_took_a_like_atom's_site": 0, "stored_energy_eV": 14.49, "stored_as_percent_of_the_kick": 34}, "energies_by_method": {"about": "Single points in VASP, without spin, on the r²SCAN structures from the kick of 39.1 eV, each less the perfect cell's energy in the same method. They show how far the methods agree on the energies behind the threshold, and aren't thresholds themselves.", "potential_energy_of_its_highest_frame": {"r²SCAN": {"eV": 30.09}, "PBEsol": {"eV": 27.52, "percent_over_r²SCAN": -8.6}, "RPBE": {"eV": 27.67, "percent_over_r²SCAN": -8.0}, "HSE06": {"eV": 31.16, "percent_over_r²SCAN": 3.5}, "with_other_settings": {"r²SCAN on four k-points": {"eV": 30.09, "percent_over_r²SCAN": 0.0}}, "the_methods_agree_on_its_sign": true}, "energy_stored_in_the_relaxed_damage": {"r²SCAN": {"eV": 8.24}, "PBEsol": {"eV": 7.76, "percent_over_r²SCAN": -5.8}, "RPBE": {"eV": 8.33, "percent_over_r²SCAN": 1.1}, "HSE06": {"eV": 8.63, "percent_over_r²SCAN": 4.8}, "with_other_settings": {"r²SCAN on four k-points": {"eV": 8.24, "percent_over_r²SCAN": 0.0}}, "the_methods_agree_on_its_sign": true}, "spin": "In r²SCAN, a start from parallel moments on the atoms around the damage finds no lower state with spin."}, "projectiles_from_r²SCAN's_threshold_for_any_damage": {"about": "The least energy with which each could hand a free atom of this element 37.4 eV, in one head-on collision. These aren't a real ion's thresholds: it loses energy on its way in and pushes on several atoms at once, but in a compound can hand on more by way of another element's atom.", "ions_eV": {"H": 280.0, "He": 85.6, "B": 46.6, "F": 38.8, "Ar": 38.6, "As": 47.1, "Xe": 64.4}, "electron_keV": 355.0}, "structures": {"about": "Lengths are in Å, positions are Cartesian, and atoms are counted from 0.", "primitive_cell": {"symbols": ["Si", "Si", "Si", "O", "O", "O", "O", "O", "O"], "cell": [[4.9076, 0.0, 0.0], [-2.4538, 4.2501, 0.0], [0.0, 0.0, 5.4025]], "positions": [[2.2936, 0.0, 3.6016], [3.7608, 1.9863, 1.8008], [1.307, 2.2638, 0.0], [-1.0976, 3.095, 2.9776], [0.3223, 1.752, 1.1768], [0.7753, 3.6532, 4.7784], [3.2291, 0.5969, 2.4248], [1.3562, 1.1551, 4.2256], [2.7761, 2.4981, 0.624]]}, "struck_atom_of_the_primitive_cell": 0, "supercell_in_primitive_vectors": [[-1, -3, 1], [3, 1, -1], [0, 2, 2]], "struck_atom_of_the_supercell": {"number": 0, "starts_at": [7.2, -8.5, 9.005]}, "supercell_after_the_kick_of_39.1_eV": {"symbols": ["Si", "Si", "Si", "O", "O", "O", "O", "O", "O", "Si", "Si", "Si", "O", "O", "O", "O", "O", "O", "Si", "Si", "Si", "O", "O", "O", "O", "O", "O", "Si", "Si", "Si", "O", "O", "O", "O", "O", "O", "Si", "Si", "Si", "O", "O", "O", "O", "O", "O", "Si", "Si", "Si", "O", "O", "O", "O", "O", "O", "Si", "Si", "Si", "O", "O", "O", "O", "O", "O", "Si", "Si", "Si", "O", "O", "O", "O", "O", "O", "Si", "Si", "Si", "O", "O", "O", "O", "O", "O", "Si", "Si", "Si", "O", "O", "O", "O", "O", "O", "Si", "Si", "Si", "O", "O", "O", "O", "O", "O", "Si", "Si", "Si", "O", "O", "O", "O", "O", "O", "Si", "Si", "Si", "O", "O", "O", "O", "O", "O", "Si", "Si", "Si", "O", "O", "O", "O", "O", "O", "Si", "Si", "Si", "O", "O", "O", "O", "O", "O", "Si", "Si", "Si", "O", "O", "O", "O", "O", "O", "Si", "Si", "Si", "O", "O", "O", "O", "O", "O", "Si", "Si", "Si", "O", "O", "O", "O", "O", "O", "Si", "Si", "Si", "O", "O", "O", "O", "O", "O", "Si", "Si", "Si", "O", "O", "O", "O", "O", "O"], "cell": [[2.4538, -12.7503, 5.4025], [12.269, 4.2501, -5.4025], [-4.9076, 8.5002, 10.8049]], "positions": [[7.74, -7.71, 8.94], [8.71, -6.51, 5.11], [5.97, -6.32, 5.3], [3.75, -5.42, 8.49], [5.17, -6.74, 6.65], [5.62, -4.73, 10.25], [8.49, -8.01, 4.77], [6.38, -7.17, 9.64], [7.45, -5.77, 5.75], [4.66, -4.21, 9.04], [6.04, -2.28, 7.12], [3.63, -1.91, 5.26], [1.54, -0.98, 8.39], [2.63, -2.43, 6.43], [3.38, -0.5, 10.21], [5.53, -3.66, 7.79], [3.73, -3.03, 9.62], [5.07, -1.71, 5.97], [4.84, -4.54, 14.39], [6.2, -2.25, 12.65], [3.74, -1.94, 10.84], [1.16, -0.97, 13.58], [2.72, -2.45, 11.98], [2.99, -1.65, 14.95], [5.6, -3.56, 13.36], [4.16, -3.82, 15.64], [5.22, -1.79, 11.46], [2.4, 0.39, 3.5], [4.03, 2.59, 1.85], [1.48, 2.37, 0.05], [-1.08, 3.03, 3.05], [0.51, 1.88, 1.26], [0.64, 3.66, 4.92], [3.36, 1.6, 2.97], [1.17, 1.15, 4.26], [2.9, 2.81, 0.69], [2.51, 0.15, 9.02], [3.81, 2.16, 7.09], [1.21, 2.24, 5.45], [-0.99, 2.94, 8.53], [0.34, 1.64, 6.68], [0.85, 3.74, 10.3], [3.47, 0.76, 7.85], [1.65, 1.35, 9.69], [2.7, 2.5, 5.98], [2.36, -0.17, 14.47], [3.82, 1.89, 12.73], [1.43, 2.37, 10.93], [-1.27, 3.24, 13.5], [0.37, 1.77, 11.99], [0.38, 3.5, 15.48], [3.2, 0.5, 13.15], [1.23, 0.97, 15.06], [2.81, 2.68, 11.75], [-0.09, 4.17, 9.05], [1.21, 6.14, 7.17], [-1.38, 6.39, 5.47], [-3.55, 7.24, 8.46], [-2.42, 5.79, 6.57], [-1.63, 7.85, 10.15], [0.85, 4.72, 7.85], [-1.09, 5.35, 9.52], [0.1, 6.55, 6.09], [-0.32, 4.29, 14.27], [1.28, 6.29, 12.61], [-1.11, 6.44, 10.72], [-3.14, 7.91, 13.17], [-2.08, 5.89, 11.88], [-1.73, 8.0, 15.41], [0.83, 4.89, 13.29], [-1.2, 5.49, 14.89], [0.36, 6.63, 11.33], [9.85, -4.17, 3.59], [11.12, -2.25, 1.71], [8.77, -2.19, 0.05], [6.07, -1.05, 2.94], [7.7, -2.3, 1.26], [8.05, -0.65, 4.66], [10.36, -3.63, 2.17], [8.82, -3.18, 4.29], [10.15, -1.55, 0.62], [9.44, -4.79, 8.96], [10.88, -2.4, 7.32], [8.56, -2.0, 5.4], [6.16, -1.17, 8.29], [7.48, -2.56, 6.44], [8.35, -1.15, 9.78], [10.14, -3.81, 7.8], [8.53, -3.75, 9.84], [9.93, -1.71, 6.19], [7.11, 0.05, 3.53], [8.55, 1.95, 1.72], [6.22, 1.9, -0.05], [4.69, 4.03, 2.35], [5.24, 1.72, 1.23], [6.04, 4.0, 4.56], [8.03, 0.53, 2.29], [6.33, 1.33, 4.14], [7.6, 2.55, 0.54], [7.26, -0.24, 9.01], [8.63, 2.0, 7.23], [6.33, 2.53, 5.23], [3.85, 3.34, 8.2], [5.24, 2.12, 6.35], [5.98, 3.13, 9.78], [7.99, 0.67, 7.88], [6.48, 0.62, 10.11], [7.76, 2.57, 5.98], [7.35, 0.03, 14.36], [8.83, 1.95, 12.65], [6.37, 2.03, 10.87], [4.07, 2.83, 14.24], [5.28, 1.87, 12.07], [6.23, 3.95, 15.27], [8.4, 0.49, 13.2], [6.55, 1.36, 14.85], [7.8, 2.44, 11.5], [4.92, 4.14, 9.09], [6.26, 6.42, 7.28], [3.71, 6.62, 5.45], [1.24, 7.33, 8.25], [2.65, 5.98, 6.47], [3.49, 7.2, 9.58], [5.75, 5.19, 8.2], [4.11, 4.83, 10.29], [5.13, 6.83, 6.21], [14.5, -4.26, 3.68], [15.99, -2.27, 1.9], [13.57, -2.0, 0.0], [11.29, -1.25, 2.96], [12.54, -2.64, 1.08], [12.91, -0.66, 4.91], [15.49, -3.67, 2.54], [13.48, -3.13, 4.21], [15.0, -1.78, 0.72], [12.09, -0.03, 3.67], [13.57, 2.1, 1.9], [11.07, 2.34, 0.1], [8.61, 2.99, 2.95], [10.04, 1.73, 1.17], [10.55, 3.51, 4.75], [13.08, 0.73, 2.62], [10.98, 0.99, 4.25], [12.46, 2.64, 0.85], [12.12, -0.04, 9.01], [13.5, 2.03, 7.19], [11.05, 2.12, 5.41], [8.74, 3.13, 8.38], [10.11, 1.67, 6.65], [10.64, 3.68, 10.17], [13.0, 0.61, 7.82], [11.31, 1.16, 9.76], [12.55, 2.35, 5.9], [9.6, 4.09, 3.59], [11.15, 6.15, 1.91], [8.97, 6.76, -0.23], [6.18, 6.49, 3.24], [7.57, 6.52, 0.58], [8.24, 7.64, 4.52], [10.51, 4.76, 2.43], [8.6, 5.14, 4.25], [10.22, 6.8, 0.74], [9.71, 4.27, 8.99], [11.13, 6.22, 7.11], [8.66, 6.32, 5.34], [6.56, 7.72, 8.17], [7.63, 5.99, 6.54], [8.13, 7.93, 10.29], [10.65, 4.86, 7.82], [8.79, 5.47, 9.57], [10.17, 6.53, 5.85], [7.36, 8.73, 9.11], [8.82, 10.67, 7.15], [6.21, 10.35, 5.35], [3.89, 11.68, 8.35], [5.18, 10.19, 6.59], [5.65, 12.24, 10.27], [8.43, 9.62, 8.3], [6.28, 9.76, 9.73], [7.66, 10.68, 6.01]]}}, "run_times": ["r²SCAN relaxation of the crystal's own cell in VASP (9 atoms): 445 s on 16 vCPUs (AMD EPYC).", "r²SCAN relaxation in VASP (180 atoms): 1,150 s on 32 vCPUs (AMD EPYC).", "a leg of a r²SCAN trajectory in VASP, 26 runs (180 atoms): 388 to 3,780 s each on 32 vCPUs (AMD EPYC, Intel Xeon).", "r²SCAN relaxation after a trajectory, in VASP, 2 runs (180 atoms): 1,061 to 4,147 s each on 32 vCPUs (AMD EPYC, Intel Xeon).", "single points in VASP (r²SCAN, PBEsol, RPBE), 3 runs (180 atoms): 243 to 566 s each on 32 vCPUs (AMD EPYC).", "single point in VASP (r²SCAN), 4 runs (180 atoms): 271 to 1,301 s each on 32 vCPUs (AMD EPYC, Intel Xeon).", "single points in VASP (r²SCAN, HSE06), 3 runs (180 atoms): 1,160 to 1,852 s each on 32 vCPUs (AMD EPYC, Intel Xeon).", "r²SCAN single point in VASP, with Bader's charges by critic2 (180 atoms): 228 s on 32 vCPUs (Intel Xeon)."]}